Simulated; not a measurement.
{"material": "amorphous In₅₉Al₃₂Zn₉ oxide", "nominal_atomic_percent": {"Al": 13.03, "In": 24.03, "O": 59.27, "Zn": 3.67}, "how_its_cells_were_made": "The learned potential PET-MAD-S 1.6 cooled 6 melts of about 100 atoms (starting temperature 3300 to 3800 K) at 72 to 83 K/ps, with its pressure corrected to DFT's, to 45% of their starting temperature, and then to 300 K in a few ps. VASP, in r²SCAN+rVV10 without spin, then relaxed each glass's atoms and volume at 0 K. Springs kept the hot anions from pairing. So fast a quench leaves more disorder than a real glass has, and the composition may really crystallise or unmix.", "cell": "Number 4 of 6. One cell's values scatter about the glass's.", "atoms_in_the_cell": {"Al": 13, "In": 23, "O": 58, "Zn": 4}, "structure": {"method": "A learned potential's quench, last relaxed in r²SCAN+rVV10 by our DFT code.", "cubic_cell_side_angstrom": 10.834, "positions_angstrom": {"Al": [[9.46, 4.42, 4.52], [4.86, 9.79, 4.71], [9.37, 6.0, 0.58], [9.17, 7.38, 6.28], [1.99, 1.02, 5.2], [0.48, 5.8, 8.05], [8.65, 0.75, 8.75], [0.81, 7.81, 2.35], [7.66, 6.82, 8.99], [2.5, 9.91, 10.46], [4.97, 8.31, 9.32], [7.04, 7.9, 0.88], [4.46, 4.1, 0.3]], "In": [[7.01, 3.08, 4.49], [9.26, 0.87, 5.9], [9.91, 8.96, 0.09], [4.06, 6.47, 2.99], [4.61, 1.6, 2.52], [0.22, 9.25, 8.01], [4.96, 6.87, 6.22], [1.33, 5.83, 5.06], [5.63, 3.81, 8.32], [3.7, 3.6, 5.39], [2.28, 6.31, 0.22], [4.25, 9.28, 1.79], [1.59, 3.56, 2.55], [2.2, 8.9, 5.32], [8.61, 4.04, 7.43], [3.72, 0.37, 7.56], [7.37, 0.04, 2.35], [9.97, 9.3, 4.14], [1.04, 0.45, 2.38], [0.72, 2.78, 7.55], [5.69, 0.71, 9.9], [7.77, 3.01, 0.66], [7.33, 6.59, 3.49]], "O": [[9.3, 5.52, 5.93], [10.31, 4.5, 8.59], [9.0, 2.83, 5.14], [7.81, 7.62, 7.43], [2.86, 7.03, 5.82], [3.62, 2.75, 1.12], [3.25, 0.43, 9.63], [8.62, 7.74, 4.58], [7.75, 1.29, 10.17], [1.73, 6.39, 9.11], [5.55, 6.06, 4.38], [0.19, 4.59, 3.83], [4.59, 7.05, 8.24], [2.61, 10.49, 1.31], [3.74, 4.12, 9.51], [7.95, 6.53, 1.48], [7.04, 2.11, 2.38], [1.07, 2.25, 9.48], [9.33, 4.26, 0.46], [9.83, 9.41, 6.23], [2.86, 4.86, 3.85], [4.21, 5.64, 1.06], [5.05, 2.84, 4.11], [5.47, 0.1, 1.02], [5.1, 1.8, 8.28], [6.49, 7.72, 10.05], [10.81, 9.39, 2.08], [0.25, 2.15, 1.64], [1.43, 4.77, 6.86], [6.82, 3.46, 6.57], [1.46, 4.52, 0.75], [2.47, 7.5, 1.92], [9.47, 2.07, 7.9], [5.8, 7.91, 2.12], [2.45, 1.84, 3.62], [5.99, 3.44, 10.62], [3.76, 8.62, 10.56], [3.81, 8.67, 3.8], [8.04, 4.66, 3.52], [9.54, 10.14, 9.21], [0.68, 7.66, 4.11], [4.43, 4.84, 6.83], [2.74, 2.13, 6.51], [8.77, 0.11, 3.91], [5.72, 8.8, 5.82], [8.05, 9.33, 1.11], [10.71, 7.25, 7.26], [7.75, 0.27, 7.28], [7.29, 5.14, 8.73], [10.76, 6.91, 1.17], [2.03, 9.82, 7.24], [0.43, 1.45, 5.95], [9.11, 7.07, 10.0], [3.6, 10.78, 5.46], [5.4, 9.84, 8.55], [1.15, 10.43, 4.31], [1.0, 9.13, 10.06], [5.6, 10.78, 3.52]], "Zn": [[6.94, 9.42, 7.2], [3.21, 5.57, 8.19], [0.12, 3.36, 10.7], [2.83, 2.31, 10.11]]}}, "density": {"method": "The volume that VASP's r²SCAN+rVV10 gave after the learned potential's quench.", "known_error": "It was 4% from the measured density (root mean square) in 45 oxide glasses and dense films.", "g_per_cm3": 5.46}, "thermal_conductivity": {"method": "Calculated by the harmonic theory of Allen and Feldman, in r²SCAN+rVV10 without spin, by our plane-wave PAW DFT code. That relaxed the cell's atoms again at its volume, to 0.003 eV/Å, and found its force constants by perturbation theory, at 500 eV and Γ. They were interpolated to 4×4×4 wavevectors, with the long-ranged forces of the Born charges. A mode's diffusivity sums its couplings to the others by the heat flux, and we gave that sum's delta function a Gaussian's standard deviation of 1.1 meV, which is four spacings of the lower half of the modes. The modes have Bose–Einstein statistics, and the structure is frozen at every temperature. Anharmonicity, the long free paths of sound waves, any electrons' heat and a film's interfaces are left out.", "known_error": "It usually reads low, and it failed its check on films. For about 55 bulk oxide glasses at room temperature, it gave a median 0.8 of the measured value, and 0.65 to 1.1 for eight in ten. About a quarter of those were measured as diffusivities, which we multiplied by our own heat capacities. For 19 oxide and nitride films the median was 0.8 too, but that range was 0.5 to 1.6, and it predicted the changes between one laboratory's films no better than assuming none. In–Zn and In–Ga–Zn oxides read 0.45 to 0.75, and no oxide of Hf or Zr could be checked. Other temperatures are nearly unchecked, and the cold values can be much lower still, as Si₃N₄'s was at 100 K.", "at_300_k_w_per_m_k": 0.723, "along_x_y_and_z_at_300_k_w_per_m_k": [0.741, 0.709, 0.72], "by_temperature_w_per_m_k": {"100 K": 0.418, "150 K": 0.542, "200 K": 0.625, "250 K": 0.683, "300 K": 0.723, "400 K": 0.774, "500 K": 0.801, "600 K": 0.818}}, "dielectric_response": {"method": "Perturbation theory in r²SCAN+rVV10 by our DFT code, on a shifted 2×2×2 mesh, with the ions' part from the harmonic modes at Γ. One soft mode can dominate that part in a cell.", "known_error": "These weren't themselves checked against measurements. In 356 oxide cells both constants were a median 2% above those of a method in VASP, whose static constant erred by about 25% against measured oxides. That one was 1.6 to 1.8 times too high for five of nine films with much La or Zr, and only 0.4 to 0.6 of the four highest measured constants, those of Nb₂O₅, SrTa₂O₆, LaLuO₃ and a bismuth borate.", "electronic_dielectric_constant": 3.75, "static_dielectric_constant": 18.4, "mean_born_charges_e": {"Al": 2.68, "In": 3.17, "O": -2.01, "Zn": 2.13}}, "run_times": ["r²SCAN+rVV10 relaxation, perturbation theory with a field and Allen–Feldman sums in our DFT code (98 atoms): 527 s on 16 vCPUs (AMD EPYC)."]}